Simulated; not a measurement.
{"formula": "BaCu2GeSe4", "space_group": "P3_121", "property": "point defect", "of": {"defect": "Cr on Cu's site"}, "method": {"name": "DD-RSH-CAM supercell at one k-point, with the atoms held where r²SCAN+rVV10 left them after a search in PBEsol, and corrected for its size", "program": "Our DFT code for the hybrid's energies, with VASP 6.6.1 for the search and the defect's orbitals, our DFT code for the band gap and the permittivities, and pydefect 0.10.1 for the correction", "known_error": "Only four levels of V to Ni in semiconductors were checked, which were 0.5 eV from measured ones on average and up to 1.2. Those checks against measurement, and any on this hybrid's levels in the notes, took its energies from VASP, and weren't repeated with our DFT code's, which are used here."}, "notes": ["Charges from +3 to −3 were calculated, in a supercell of 72 atoms whose images lie 11.2 Å apart. There, at one mean-value k-point, away from Γ, VASP relaxed 40 defect structures with PBEsol, and then, with r²SCAN+rVV10, the best at each charge that the defect held. A relaxation stops, often at its first step in the second functional, once it is predicted to gain under 4 meV more in the first or 8 meV in the second, and that gain is counted. One that runs out of steps may have up to 50 meV left. The size correction (after Kumagai and Oba) uses a static permittivity of 11.7 to 11.9 by axis.", "Where Cr has a partly filled d or f shell, its levels are less sure, since its structures and spins come from semilocal functionals, and a hybrid too can misplace such a shell.", "Only the nearest neighbours are listed, so longer bonds may be left out.", "The remaining notes are on the crystal's structure and ground state.", "r²SCAN+rVV10 puts Cu's and Ag's filled d levels too high, so such a compound's gap is typically 0.6 to 1.1 eV too narrow, and can close."], "structure": {"cell": {"a": 6.493, "c": 16.159}, "sites": [["Ba", "3a", 0.4508, 0, "1/3"], ["Cu", "6c", 0.0752, 0.4289, 0.4217], ["Ge", "3b", 0.2866, 0, "5/6"], ["Se", "6c", 0.0372, 0.5317, 0.0517], ["Se", "6c", 0.1054, 0.7706, 0.4965]], "relaxed_in": "r²SCAN+rVV10", "starting_structure": "a calculated one from the Materials Project"}, "values": {"host_band_gap_eV": 2.14, "stable_charges": [1, 0], "transition_levels": [{"charges": "+1/0", "above_valence_band_eV": 1.31, "below_conduction_band_eV": 0.83}]}, "ground_state": {"method": "r²SCAN+rVV10", "program": "our DFT code", "energy_above_hull_meV_per_atom": 10, "magnetic_order": "none"}, "notes_on_the_results": {"notes": ["VASP then ran DD-RSH-CAM on six of the defect's structures and on the perfect cell, with the atoms held. Those are the states that were stable in r²SCAN or might become so, with any other spin that lay lowest in PBEsol but that neither of the two could hold, and the hybrid hasn't tested any other charge. The valence-band top is the perfect cell's highest level, moved by r²SCAN's step from its k-point to the true top, and the gap of 2.1 eV is DD-RSH-CAM's by our DFT code. DD-RSH-CAM's share of exact exchange falls from 100% at short range to 12% at long range, which is the inverse of the crystal's electronic permittivity, and is half way between at 0.4 Å. In our tests DD-RSH-CAM gives Cu₂O its measured gap, but makes those of CuCl, CuBr and CuI 0.5 to 0.8 eV too wide. Our DFT code then ran each of VASP's DD-RSH-CAM supercells again, with its own PAW files, starting from VASP's spins, and sought no other spin. The hybrid's energies and forces, the potentials for its size corrections and the perfect cell's levels are all our DFT code's. VASP's runs give only the shapes and heights of the defect's orbitals, which decide whether a state counts, and the atoms' shares of the spin.", "As the Fermi level rises through the gap, the defect's charge goes from +1 to 0. (+1/0) lies 1.31 eV above the valence-band top and 0.83 eV below the conduction-band bottom. No negative state was found to be stable in the gap (though the crossing (0/−1) lies only 0.44 eV inside the conduction band).", "Counting from the valence-band top, the study from r²SCAN+rVV10's energies, in HSE06's gap of 1.7 eV, has (+1/0) at 0.68 eV. That puts (+1/0) 0.99 eV below HSE06's conduction-band bottom.", "At a charge of +1, with four unpaired electrons and 96% of the atoms' spin on one Cr, it has 4 Se at 2.50 to 2.60 Å, where Cu had 4 Se at 2.42 to 2.48 Å. At a charge of 0, with five unpaired electrons and 94% of the atoms' spin on one Cr, it has 4 Se at 2.51 to 2.61 Å, where Cu had 4 Se at 2.42 to 2.48 Å.", "In DD-RSH-CAM some of the charge is in a band at a charge of +3 and −3, so those are left out."]}, "run_times": {"this_property": ["Our DFT code, r²SCAN DFPT permittivity and Born charges with their ground state (24 atoms, 50 k-points, 147-point k-mesh for the density and further k-points of its own for the field's response): 13 s on one H100 GPU.", "Our DFT code, RPA@r²SCAN dielectric matrix at one q-point with its ground state (24 atoms, 4 k-points, 2,461 empty bands, 100 eV screening cutoff): 2.3 min on 16 vCPUs (AMD EPYC).", "Our DFT code, DD-RSH-CAM single point (24 atoms, 36 k-points): 8.6 min on 16 vCPUs (AMD EPYC).", "Our DFT code, DD-RSH-CAM's screened stand-in single point with band energies (24 atoms, 36 k-points, bands at 3 k-points): 6.4 min on 32 vCPUs (AMD EPYC).", "Our DFT code, r²SCAN single point, 2 runs (24 atoms): 37 s (36 k-points) and 69 s (72 k-points) on 4 vCPUs (AMD EPYC).", "Our DFT code, r²SCAN single point with band energies, 2 runs (24 atoms, 50 k-points): 24 s (bands at 7 k-points) and 50 s (bands at 51 k-points) on 16 vCPUs (AMD EPYC).", "Our DFT code, r²SCAN single point with band energies (24 atoms, 50 k-points, bands at 3 k-points): 61 s on 4 vCPUs (AMD EPYC).", "Our DFT code, HSE06 single point with band energies (24 atoms, 36 k-points, bands at 3 k-points): 4.2 min on 32 vCPUs (AMD EPYC).", "Our DFT code, r²SCAN single point with band energies (24 atoms, 50 k-points, bands at 4 k-points): 36 s on 4 vCPUs (AMD EPYC).", "Our DFT code, r²SCAN DFPT Γ-point phonons, permittivity and Born charges with their ground state (24 atoms, 50 k-points, 147-point k-mesh for the density and further k-points of its own for the field's response): 8.6 min on 16 vCPUs (AMD EPYC).", "pydefect, finite-size charge corrections, 49 runs: 2 to 4 s each on 4 vCPUs, summing to 1.9 min.", "pydefect, finite-size charge corrections, 5 runs: 2 to 4 s each on 16 vCPUs (AMD EPYC), summing to 16 s.", "Our DFT code, DD-RSH-CAM single point of a supercell, 3 runs (72 atoms, 1 k-point, spin-polarised): 5.8 to 22 min each on 16 vCPUs (Intel Xeon), summing to 41 min.", "Our DFT code, DD-RSH-CAM single point of a supercell, 4 runs (72 atoms, 1 k-point): from 14 min to 37 min (spin-polarised) on 4 vCPUs (Intel Xeon), summing to 2.0 h.", "Its runs, timed or not, include those on the perfect crystal, and the semilocal search for the defect's structures."]}}